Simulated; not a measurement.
{"series": "Capture at the levels of Sc_Hf–Y_Hf in monoclinic HfO₂", "what_changes": "the charge", "about": "These values are gathered from the members' own records, and the series may have further members that aren't given here. A pair of members is compared in the methods that have both. The methods disagree on it if two put it in opposite orders, each by more than any stated margin, and it's otherwise too close to tell if one is within that margin. Signs are counted likewise. A percentage is null where the mean size is within the margin. Agreement between methods doesn't show that they're right.", "quantities": [{"quantity": "the level above the valence band, in eV", "methods_and_checks": ["DFT, in supercells of 120 to 224 sites, with the screened hybrid HSE06, r²SCAN with 1/ε∞ of exact exchange (DD-r²SCAN), the middle-range hybrid HISS and plain r²SCAN. Each has its own band edges and its own curves, along the line between the two charges' minima. A small v is a vacancy. HSE06's levels passed their lab check, missing 55 measured ones, mostly in Si, Ge and GaN, by 0.13 eV on average (10% of the gap), while HISS's and r²SCAN's failed it. HSE06's differences within a host missed by 0.14 eV, nearly their own mean size, its only three in oxides were about 0.4 eV too shallow, and no gate oxide or silicon nitride was checked."], "members": [{"member": "(+2/+1)", "note": "Its own record has further notes. It's outside the gap in r²SCAN. The search for starts, in HSE06 or r²SCAN, met a state well under its own lowest Sc_Hf–Y_Hf(+2), at this charge or another, in which the host had rearranged further or another defect had formed. That state wasn't taken as a start.", "HSE06": 0.24, "DD-r²SCAN": 0.68, "HISS": 0.7}, {"member": "(+1/0)", "note": "Its own record has further notes. It's outside the gap in r²SCAN.", "HSE06": 0.41, "DD-r²SCAN": 0.9, "HISS": 0.94, "r²SCAN": -0.04}, {"member": "(0/-1)", "note": "-1 is never the stable charge. Its own record has further notes.", "HSE06": 1.65, "DD-r²SCAN": 1.83, "HISS": 2.14, "r²SCAN": 0.45}, {"member": "(-1/-2)", "note": "-1 is never the stable charge. Its own record has further notes.", "HSE06": 0.75, "DD-r²SCAN": 1.24, "HISS": 1.29, "r²SCAN": 0.26}], "agreement": {"margin": 0.03, "all methods": {"on_each_member's_sign": {"agree": 3}, "on_each_pair's_order": {"agree": 6, "disagree": 0}}, "DD-r²SCAN against HSE06": {"on_each_member's_sign": {"agree": 4, "disagree": 0}, "on_each_pair's_order": {"agree": 6, "disagree": 0}, "mean_difference": 0.4, "mean_absolute_difference_as_percent_of_the_mean_size": 52.5, "mean_absolute_difference_in_changes_between_members_as_percent_of_their_mean_size": 21.4}, "HISS against HSE06": {"on_each_member's_sign": {"agree": 4, "disagree": 0}, "on_each_pair's_order": {"agree": 6, "disagree": 0}, "mean_difference": 0.505, "mean_absolute_difference_as_percent_of_the_mean_size": 66.2, "mean_absolute_difference_in_changes_between_members_as_percent_of_their_mean_size": 6.1}, "r²SCAN against HSE06": {"on_each_pair's_order": {"agree": 3, "disagree": 0}, "mean_difference": -0.713, "mean_absolute_difference_as_percent_of_the_mean_size": 76.2, "mean_absolute_difference_in_changes_between_members_as_percent_of_their_mean_size": 60.5}}}, {"quantity": "the mean of the two charges' relaxation energies, in eV", "methods_and_checks": ["DFT, in supercells of 120 to 224 sites, with the screened hybrid HSE06, r²SCAN with 1/ε∞ of exact exchange (DD-r²SCAN), the middle-range hybrid HISS and plain r²SCAN. Each has its own band edges and its own curves, along the line between the two charges' minima. A small v is a vacancy. These missed their lab check: 20 in HSE06, mostly in GaN, were too large by 0.17 eV on average (53% of their mean), as an offset and not a factor, though changes within a host were good to 28%."], "members": [{"member": "(+2/+1)", "note": "Its own record has further notes. HSE06's, DD-r²SCAN's and HISS's rest on an extended curve.", "HSE06": 1.09, "DD-r²SCAN": 1.18, "HISS": 1.31}, {"member": "(+1/0)", "note": "Its own record has further notes. HSE06's, DD-r²SCAN's, HISS's and r²SCAN's rest on an extended curve.", "HSE06": 1.15, "DD-r²SCAN": 1.23, "HISS": 1.4}, {"member": "(0/-1)", "note": "-1 is never the stable charge. Its own record has further notes. HISS's and r²SCAN's rest on an extended curve. In HSE06 and DD-r²SCAN the relaxation energy of Sc_Hf–Y_Hf(0) is from a calculated point that the curves leave out, where the carrier has partly spread.", "HSE06": 3.26, "DD-r²SCAN": 3.49, "HISS": 4.11}, {"member": "(-1/-2)", "note": "-1 is never the stable charge. Its own record has further notes. HSE06's, DD-r²SCAN's, HISS's and r²SCAN's rest on an extended curve.", "HSE06": 1.15, "DD-r²SCAN": 1.24, "HISS": 1.43, "r²SCAN": 0.34}]}, {"quantity": "the classical barrier to capturing a hole, in eV, where the level is in the gap and the curves give one under 2.5", "methods_and_checks": ["DFT, in supercells of 120 to 224 sites, with the screened hybrid HSE06, r²SCAN with 1/ε∞ of exact exchange (DD-r²SCAN), the middle-range hybrid HISS and plain r²SCAN. Each has its own band edges and its own curves, along the line between the two charges' minima. A small v is a vacancy. These missed their lab check: half of 16 in HSE06 were 0.12 to 2.3 eV where the measured activation energy is under 0.09, so a high one doesn't show that the real capture is slow."], "members": [{"member": "(+2/+1)", "note": "Its own record has further notes. HSE06's, DD-r²SCAN's and HISS's rest on an extended curve.", "DD-r²SCAN": 0.05, "HISS": 0.08}, {"member": "(+1/0)", "note": "Its own record has further notes. HSE06's, DD-r²SCAN's and HISS's rest on an extended curve.", "DD-r²SCAN": 0.01, "HISS": 0.03}, {"member": "(0/-1)", "note": "-1 is never the stable charge. Its own record has further notes. r²SCAN's rests on an extended curve."}, {"member": "(-1/-2)", "note": "-1 is never the stable charge. Its own record has further notes. HSE06's, DD-r²SCAN's, HISS's and r²SCAN's rest on an extended curve.", "HSE06": 0.02, "DD-r²SCAN": 0.01, "HISS": 0.0, "r²SCAN": 0.0}]}]}